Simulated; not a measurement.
{"formula": "Hf2Cu", "space_group": "C2/m", "property": "optical response and colour of a metal", "method": {"name": "r²SCAN", "program": "dft", "known_error": "In our tests on 21 metals, its reflectance near 633 nm missed the measured one by 4 percentage points in the median, but by 19 to 28 in copper, TiN and AuAl₂, and in an earlier test by 38 in VN."}, "notes": ["The spectrum is that of independent particles, without local fields or spin–orbit coupling. The free electrons' damping isn't calculated, but taken as 0.1 eV. The transitions between bands are smeared by 0.1 eV, and their lifetimes, which would smooth peaks and dips, are left out.", "A reflectance is a flat surface's at normal incidence, and the colour is that of its mirror reflection in daylight. They and ε are means over polarisations. The film is free-standing and has that mean ε, and the sunlight is AM1.5G. The sphere is far smaller than the wavelength, and a value for a range is a mean over photon energy.", "r²SCAN puts the filled d bands of Cu too high, so any transitions from them begin too low, in a true metal by some tenths of an eV.", "The lowest plasmon is taken as the first energy at which ε₁ rises through zero with an ε₂ under 2, or under 5 if that zero is sharp. The strongest peak of energy loss can lie far higher. Over 8 eV ε₁ often grazes zero, so the plasmon can be many eV wide, and another zero could have counted. Its energy hasn't been tested against measurement."], "values": {"unscreened_plasma_energy_of_free_electrons_eV": 2.95, "least_unscreened_plasma_energy_over_polarisations_eV": 2.36, "polarisation_of_plasmon_and_onset": "in the direction in which the crystal conducts best", "lowest_plasmon_eV": 15.71, "interband_onset_eV": null, "reflectance_percent": {"450 nm": 49, "550 nm": 57, "633 nm": 59, "650 nm": 59}, "permittivity_at_633_nm": {"ε1": -4.4, "ε2": 23}, "interband_ε2": {"0.5 eV": 56, "0.75 eV": 45, "1 eV": 40, "1.25 eV": 33, "1.5 eV": 33, "2 eV": 22, "3 eV": 13, "5 eV": 7.9}, "plasmonic_quality_−ε1/ε2_at_633_nm": 0.19, "colour_CIELAB": {"L*": 80, "a*": 1, "b*": 7, "C*": 7}, "sunlight_absorbed_by_an_opaque_piece_percent": 41, "daylight_through_a_10_nm_film_percent": 24, "width_of_hyperbolic_range_eV": 0.0, "absorption_of_a_small_sphere_in_water_um2_per_um3": {"400 to 700 nm": 17, "700 to 1350 nm": 4.3}, "mean_interband_ε2_from_800_to_2500_nm": 40}, "structure": {"cell": {"a": 10.597, "b": 3.228, "c": 7.963, "beta": 124.33}, "sites": [["Hf", "4i", 0.0756, 0, 0.3392], ["Hf", "4i", 0.341, 0, 0.9383], ["Cu", "4i", 0.3672, 0, 0.3478]], "relaxed_in": "r²SCAN", "starting_structure": "a guess, made by putting other elements into another crystal's structure, and relaxing or resizing it with learned potentials"}, "ground_state": {"method": "r²SCAN", "program": "dft", "energy_above_hull_meV_per_atom": 72, "magnetic_order": "none"}, "notes_on_the_results": {"notes": ["The free electrons' plasma energy is 2.95 eV (3.3 along b, 3.1 at 13° from a and 2.4 at 47° from c). The plasmon is given for light polarised in the direction in which the crystal conducts best. That polarisation's ε₁ first rises through zero at 0.78 eV, but with an ε₂ of 55 that is too damped to count as a plasmon. The lowest zero that is sharp, or has little loss, is the plasmon at 15.71 eV.", "For light polarised in the direction in which the crystal conducts best, the ε₂ of the transitions between bands is already over 1 at 0.3 eV, the lowest energy that is looked at, so no onset is given. A clear window, in which it stays under 1 just above the plasmon, is looked for only where the plasmon lies under 5 eV.", "At 633 nm, by axis, ε is −8.4 + 25i at 52° from c, −5.3 + 23i along b and 0.50 + 21i at 18° from a. Depending on the polarisation, the reflectance runs from 54 to 64%, a contrast of 10 points.", "The absorption of a small sphere of it in water has no strong, clear peak between 0.5 and 5 eV, but rises to 59 μm² per μm³ by 5 eV. The sphere's plasmon needs ε₁ near −3.5 and a small ε₂.", "From 3.62 eV to 5.47 eV, ε₁ is negative for one polarisation and positive for another, and that is the widest of several such stretches. But to count as hyperbolic it has to be larger in size than ε₂ in both, and no such range is 0.05 eV wide. Within that stretch it comes nearest at 4.72 eV, where ε is −1.9 + 8.5i along b and 2.0 + 8.8i at 20° from c.", "The remaining notes are on the crystal's structure and ground state.", "The crystal lies 72 meV per atom above another structure of this formula, a measured one (COD 1524980) in space group I4/mmm."]}, "run_times": {"this_property": ["r²SCAN single point with independent-particle optics (6 atoms, 540 k-points, 127 bands, k·p interpolation between the k-points): 2.6 min on 4 vCPUs (Intel Xeon)."]}}